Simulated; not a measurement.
{"formula": "Ni3Bi4", "space_group": "C2/m", "property": "relaxed structure and formation energy", "method": {"name": "r²SCAN", "program": "dft", "known_error": "On compounds other than oxides and halides in our tests, it missed measured formation enthalpies by 0.06 eV per atom and volumes by 1.6% on average. Its competing phases and elements may have used any of our builds. Put on one zero, their energies agreed within 0.13 meV per atom in nine of ten, but about one magnetic run in fifty ended in another state."}, "notes": ["A learned potential took the relaxation's first steps, and DFT finished it. No distortion of lower symmetry was looked for, except any that an order of spins or orbitals brings, so the crystal may be unstable against one.", "The values with spin–orbit coupling rest on a further run, with no atom moved. All the others leave it out. In our tests on four compounds of Pb, formation energies lay 0.12 eV per atom below measured enthalpies on average without the coupling, and 0.03 below with it.", "The hull is built from a list of measured and predicted phases of these elements, in the same method. Most of those were relaxed by a learned potential and then loosely by DFT, which in a few left the potential's cell as it was.", "In our tests the cohesive energies of 22 transition metals missed by 0.4 eV per atom on average, and a compound carries its elements' errors in proportion.", "Without spin–orbit coupling, which lowers free atoms of Tl, Pb, Bi and Po, the cohesive energy is too high.", "The states at the Fermi level are averaged over about 0.1 eV.", "A label such as Ni1 counts that element's sites, in the structure's order.", "The formation energy is relative to ferromagnetic fcc Ni and rhombohedral Bi.", "Our list of phases has no other structure of this formula, so none was compared."], "caution": "Some of these results are doubtful; see the notes after them.", "structure": {"cell": {"a": 12.878, "b": 4.038, "c": 6.937, "beta": 123.32}, "sites": [["Ni", "2a", 0, 0, 0], ["Ni", "4i", 0.2458, 0, 0.2422], ["Bi", "4i", 0.1305, 0, 0.7893], ["Bi", "4i", 0.3747, 0, 0.7035]], "relaxed_in": "r²SCAN", "before_relaxation": {"source": "a calculated one from the Alexandria database", "space_group": "C2/m", "cell": {"a": 13.002, "b": 4.199, "c": 5.754, "beta": 106.98}, "sites": [["Ni", "2a", 0, 0, 0], ["Ni", "4i", 0.2248, 0, 0.3337], ["Bi", "4i", 0.1689, 0, 0.8142], ["Bi", "4i", 0.4223, 0, 0.6944]]}}, "values": {"formation_energy_eV_per_atom": 0.016, "energy_above_hull_meV_per_atom": 16, "cohesive_energy_eV_per_atom": 3.28, "band_gap_eV": 0.0, "states_at_fermi_level_per_eV_per_atom": 0.56, "unenhanced_sommerfeld_coefficient_mJ_per_K2_per_mol_of_atoms": 1.31, "density_g_per_cm3": 11.15, "volume_Å3_per_atom": 21.53, "magnetic_order": "none", "formation_energy_with_spin_orbit_eV_per_atom": 0.075, "band_gap_with_spin_orbit_eV": 0.0, "states_at_fermi_level_with_spin_orbit_per_eV_per_atom": 0.6, "dimensions_of_bonding": 3, "is_polar": false, "nearest_neighbours_Å": {"Ni–Bi": 2.64, "Ni–Ni": 2.65}, "neighbours": {"Ni1": "2 Ni at 2.65 Å and 6 Bi (4 at 2.70 and 2 at 2.77 Å)", "Ni2": "6 Bi at 2.64 to 2.70 Å and 1 Ni at 2.65 Å", "Bi1": "4 Ni (1 at 2.64, 2 at 2.65 and 1 at 2.77 Å)", "Bi2": "5 Ni (1 at 2.68 and 4 at 2.70 Å)"}, "shortest_distances_of_other_pairs_Å": {"Bi–Bi": 3.49}, "lowest_mixture_of_other_formulas": [{"formula": "Bi", "share_of_atoms": 0.571}, {"formula": "Ni", "share_of_atoms": 0.429}], "energy_above_that_mixture_meV_per_atom": 16}, "notes_on_the_results": {"notes": ["The crystal's relaxation moved far from the starting structure.", "The relaxed crystal is itself among the listed phases, one from OQMD.", "No lower state came from starting with parallel or opposed spins."]}, "run_times": {"relaxation_and_ground_state": ["The learned potential PET-OMat, first guess at the structure, which DFT may not use (7 atoms): 16 s on 4 vCPUs (Intel Xeon).", "r²SCAN single point, 10 runs (7 atoms): from 12 s (240 k-points, light settings) to 55 s (576 k-points) on 4 vCPUs (Intel Xeon), summing to 3.9 min.", "r²SCAN single point, 5 runs (14 atoms, 120 k-points, spin-polarised, light settings): 21 to 35 s each on 16 vCPUs, summing to 2.2 min.", "r²SCAN relaxation, 2 runs (7 atoms): 8 s (288 k-points, 4 steps) and 30 s (315 k-points, 12 steps) on 16 vCPUs.", "r²SCAN single point with band energies (7 atoms, 288 k-points, bands at 422 k-points): 8 s on 16 vCPUs (AMD EPYC).", "r²SCAN single point with density of states (7 atoms, 135 k-points, 1,080-point k-mesh for the density of states): 23 s on 16 vCPUs (Intel Xeon).", "r²SCAN+SOC single point with density of states (7 atoms, 135 k-points, 1,080-point k-mesh for the density of states): 20 s on 16 vCPUs (AMD EPYC).", "Together these used 76 vCPU-minutes."]}}